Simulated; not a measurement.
{"series": "Ions by the loss of Cp from WCp(CO)ₙ(NO), in the gas", "what_changes": "the number of CO ligands, n", "about": "These values are gathered from the members' own records, and the series may have further members that aren't given here. A pair of members is compared in the methods that have both. The methods disagree on it if two put it in opposite orders, each by more than any stated margin, and it's otherwise too close to tell if one is within that margin. Signs are counted likewise. A percentage is null where the mean size is within the margin. Agreement between methods doesn't show that they're right.", "quantities": [{"quantity": "the threshold at 0 K of dissociative attachment, with the electron on what is lost, in eV", "methods_and_checks": ["A threshold is the least energy that an electron has to bring for the parts at rest, with no barrier or resonance calculated, and a negative one means that the step gives out energy. Single points in PySCF, in a triple-zeta basis with diffuse functions (quadruple zeta for CCSD(T)), on ωB97X-D3(BJ) structures, with a shared spin–orbit shift and, unless the value is vertical, zero-point energy. A member may never have been made. Each ion has the lowest form that any start reached. Other isomers weren't searched for, and may lie lower. Thresholds of attachment aren't checked against measurements."], "members": [{"member": "e⁻ + WCp(NO) → W(NO) + Cp⁻", "note": "The methods disagree on the spin of WCp(NO): the singlet is lower in B2GP-PLYP-D3(BJ), by up to 0.64 eV. The relaxed WCp(NO) is taken as the triplet in every method. The quintet of WCp(NO) lies too close to its triplet to be sure of its spin. Its own record has more doubts.", "ωB97M-V": 2.57, "PBE0-D3(BJ)": 2.44, "r²SCAN-D4": 2.42, "B2GP-PLYP-D3(BJ)": 2.73, "CCSD(T)": 2.52}, {"member": "e⁻ + WCp(CO)(NO) → W(CO)(NO) + Cp⁻", "note": "The double hybrid lies 0.73 eV outside the other functionals' range for this value. Either side may be wrong, as where one determinant describes a species badly. The triplet of WCp(CO)(NO) lies too close to its singlet to be sure of its spin. Its own record has more doubts.", "ωB97M-V": 3.39, "PBE0-D3(BJ)": 3.26, "r²SCAN-D4": 3.16, "B2GP-PLYP-D3(BJ)": 4.12}, {"member": "e⁻ + WCp(CO)2(NO) → W(CO)2(NO) + Cp⁻", "note": "In the reference determinant of B2GP-PLYP-D3(BJ), W(CO)2(NO) is a mixture of spins (⟨S²⟩ is 0.92, against 0.75 for a pure doublet), which makes B2GP-PLYP-D3(BJ) less sure.", "ωB97M-V": 4.06, "PBE0-D3(BJ)": 3.89, "r²SCAN-D4": 3.78, "B2GP-PLYP-D3(BJ)": 4.37}], "agreement": {"margin": 0.05, "all methods": {"on_each_member's_sign": {"agree": 3, "disagree": 0}, "on_each_pair's_order": {"agree": 3, "disagree": 0}}, "PBE0-D3(BJ) against ωB97M-V": {"on_each_member's_sign": {"agree": 3, "disagree": 0}, "on_each_pair's_order": {"agree": 3, "disagree": 0}, "mean_difference": -0.143, "mean_absolute_difference_as_percent_of_the_mean_size": 4.3, "mean_absolute_difference_in_changes_between_members_as_percent_of_their_mean_size": 2.7}, "r²SCAN-D4 against ωB97M-V": {"on_each_member's_sign": {"agree": 3, "disagree": 0}, "on_each_pair's_order": {"agree": 3, "disagree": 0}, "mean_difference": -0.22, "mean_absolute_difference_as_percent_of_the_mean_size": 6.6, "mean_absolute_difference_in_changes_between_members_as_percent_of_their_mean_size": 8.7}, "B2GP-PLYP-D3(BJ) against ωB97M-V": {"on_each_member's_sign": {"agree": 3, "disagree": 0}, "on_each_pair's_order": {"agree": 3, "disagree": 0}, "mean_difference": 0.4, "mean_absolute_difference_as_percent_of_the_mean_size": 12.0, "mean_absolute_difference_in_changes_between_members_as_percent_of_their_mean_size": 38.3}}}, {"quantity": "the threshold at 0 K of dissociative ionisation, in eV", "methods_and_checks": ["A threshold is the least energy that an electron has to bring for the parts at rest, with no barrier or resonance calculated, and a negative one means that the step gives out energy. Single points in PySCF, in a triple-zeta basis with diffuse functions (quadruple zeta for CCSD(T)), on ωB97X-D3(BJ) structures, with a shared spin–orbit shift and, unless the value is vertical, zero-point energy. A member may never have been made. Each ion has the lowest form that any start reached. Other isomers weren't searched for, and may lie lower. The check that follows covers only the members that are marked as within it. On 16 measured thresholds of dissociative ionisation (of halomethanes, three hydrides and three carbonyls), ωB97M-V is off by a mean of 0.25 eV (2.1%), which passes the limit of 3% that was set beforehand, as do its trends."], "members": [{"member": "e⁻ + WCp(NO) → W(NO)⁺ + Cp + 2 e⁻", "note": "The methods disagree on the spin of WCp(NO): the singlet is lower in B2GP-PLYP-D3(BJ), by up to 0.64 eV. The relaxed WCp(NO) is taken as the triplet in every method. The methods disagree on the spin of W(NO)⁺: the singlet is lower in B2GP-PLYP-D3(BJ), by up to 0.27 eV. The relaxed W(NO)⁺ is taken as the quintet in every method. Its own record has more doubts.", "ωB97M-V": 12.23, "PBE0-D3(BJ)": 12.25, "r²SCAN-D4": 12.27, "B2GP-PLYP-D3(BJ)": 12.59, "CCSD(T)": 12.39}, {"member": "e⁻ + WCp(CO)(NO) → W(CO)(NO)⁺ + Cp + 2 e⁻", "note": "The methods disagree on the spin of W(CO)(NO)⁺: the singlet is lower in B2GP-PLYP-D3(BJ), by up to 0.35 eV. The relaxed W(CO)(NO)⁺ is taken as the triplet in every method. The double hybrid lies 1.04 eV outside the other functionals' range for this value. Either side may be wrong, as where one determinant describes a species badly. Its own record has more doubts.", "ωB97M-V": 12.37, "PBE0-D3(BJ)": 12.4, "r²SCAN-D4": 12.36, "B2GP-PLYP-D3(BJ)": 13.44}, {"member": "e⁻ + WCp(CO)2(NO) → W(CO)2(NO)⁺ + Cp + 2 e⁻", "ωB97M-V": 12.63, "PBE0-D3(BJ)": 12.6, "r²SCAN-D4": 12.55, "B2GP-PLYP-D3(BJ)": 12.86}], "agreement": {"margin": 0.05, "all methods": {"on_each_member's_sign": {"agree": 3, "disagree": 0}, "on_each_pair's_order": {"agree": 2, "disagree": 1}}, "PBE0-D3(BJ) against ωB97M-V": {"on_each_member's_sign": {"agree": 3, "disagree": 0}, "on_each_pair's_order": {"agree": 3, "disagree": 0}, "mean_difference": 0.00667, "mean_absolute_difference_as_percent_of_the_mean_size": 0.2, "mean_absolute_difference_in_changes_between_members_as_percent_of_their_mean_size": 15.0}, "r²SCAN-D4 against ωB97M-V": {"on_each_member's_sign": {"agree": 3, "disagree": 0}, "on_each_pair's_order": {"agree": 3, "disagree": 0}, "mean_difference": -0.0167, "mean_absolute_difference_as_percent_of_the_mean_size": 0.3, "mean_absolute_difference_in_changes_between_members_as_percent_of_their_mean_size": 30.0}, "B2GP-PLYP-D3(BJ) against ωB97M-V": {"on_each_member's_sign": {"agree": 3, "disagree": 0}, "on_each_pair's_order": {"agree": 2, "disagree": 1}, "mean_difference": 0.553, "mean_absolute_difference_as_percent_of_the_mean_size": 4.5, "mean_absolute_difference_in_changes_between_members_as_percent_of_their_mean_size": 210.0}}}, {"quantity": "the threshold at 0 K of dissociative attachment, with the electron on what remains, in eV", "methods_and_checks": ["A threshold is the least energy that an electron has to bring for the parts at rest, with no barrier or resonance calculated, and a negative one means that the step gives out energy. Single points in PySCF, in a triple-zeta basis with diffuse functions (quadruple zeta for CCSD(T)), on ωB97X-D3(BJ) structures, with a shared spin–orbit shift and, unless the value is vertical, zero-point energy. A member may never have been made. Each ion has the lowest form that any start reached. Other isomers weren't searched for, and may lie lower. Thresholds of attachment aren't checked against measurements."], "members": [{"member": "e⁻ + WCp(NO) → W(NO)⁻ + Cp", "note": "The methods disagree on the spin of WCp(NO): the singlet is lower in B2GP-PLYP-D3(BJ), by up to 0.64 eV. The relaxed WCp(NO) is taken as the triplet in every method. The methods disagree on the spin of W(NO)⁻: the singlet is lower in B2GP-PLYP-D3(BJ), by up to 0.29 eV. The relaxed W(NO)⁻ is taken as the triplet in every method. Its own record has more doubts.", "ωB97M-V": 2.56, "PBE0-D3(BJ)": 2.65, "r²SCAN-D4": 2.62, "B2GP-PLYP-D3(BJ)": 2.74, "CCSD(T)": 2.37}, {"member": "e⁻ + WCp(CO)(NO) → W(CO)(NO)⁻ + Cp", "note": "The triplet of WCp(CO)(NO) lies too close to its singlet to be sure of its spin. In ωB97M-V, W(CO)(NO)⁻ is a mixture of spins (⟨S²⟩ is 0.30, against 0.00 for a pure singlet), and no energy is corrected for that.", "ωB97M-V": 3.38, "PBE0-D3(BJ)": 3.24, "r²SCAN-D4": 3.08, "B2GP-PLYP-D3(BJ)": 3.86}, {"member": "e⁻ + WCp(CO)2(NO) → W(CO)2(NO)⁻ + Cp", "note": "The methods disagree on the spin of W(CO)2(NO)⁻: the triplet is lower in B2GP-PLYP-D3(BJ), by up to 0.10 eV. The relaxed W(CO)2(NO)⁻ is taken as the singlet in every method. In ωB97M-V, W(CO)2(NO)⁻ is a mixture of spins (⟨S²⟩ is 0.35, against 0.00 for a pure singlet), and no energy is corrected for that.", "ωB97M-V": 4.01, "PBE0-D3(BJ)": 3.73, "r²SCAN-D4": 3.52, "B2GP-PLYP-D3(BJ)": 4.59}], "agreement": {"margin": 0.05, "all methods": {"on_each_member's_sign": {"agree": 3, "disagree": 0}, "on_each_pair's_order": {"agree": 3, "disagree": 0}}, "PBE0-D3(BJ) against ωB97M-V": {"on_each_member's_sign": {"agree": 3, "disagree": 0}, "on_each_pair's_order": {"agree": 3, "disagree": 0}, "mean_difference": -0.11, "mean_absolute_difference_as_percent_of_the_mean_size": 5.1, "mean_absolute_difference_in_changes_between_members_as_percent_of_their_mean_size": 25.5}, "r²SCAN-D4 against ωB97M-V": {"on_each_member's_sign": {"agree": 3, "disagree": 0}, "on_each_pair's_order": {"agree": 3, "disagree": 0}, "mean_difference": -0.243, "mean_absolute_difference_as_percent_of_the_mean_size": 8.5, "mean_absolute_difference_in_changes_between_members_as_percent_of_their_mean_size": 37.9}, "B2GP-PLYP-D3(BJ) against ωB97M-V": {"on_each_member's_sign": {"agree": 3, "disagree": 0}, "on_each_pair's_order": {"agree": 3, "disagree": 0}, "mean_difference": 0.413, "mean_absolute_difference_as_percent_of_the_mean_size": 12.5, "mean_absolute_difference_in_changes_between_members_as_percent_of_their_mean_size": 27.6}}}]}